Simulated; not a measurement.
{"formula": "Ag3IrCl6F2", "space_group": "C2/m", "property": "band gap", "method": {"name": "HSE06, without phonons or spin–orbit coupling", "program": "dft", "known_error": "In our tests HSE06 and r²SCAN disagreed on which magnets are half-metals, as on Co₂MnSi and Co₂FeSi, and we have no test of one spin's gap against measurement."}, "notes": ["HSE06 exaggerates a metal's splitting of the spins, and can make a half-metal of one that really has no such gap, or no moments.", "The calculation keeps the crystal's symmetry, so it could miss a gap that needs orbitals or charges to order, or atoms to pair.", "Spin–orbit coupling, which is left out, can open a gap in a partly filled 4d or 5d shell.", "An atomic sphere holds only a third to three quarters of a 4d or 5d ion's spin.", "The remaining notes are on the crystal's structure and ground state.", "Without a U, r²SCAN can turn an insulating oxide or halide with moments into a metal.", "The magnetic orders were compared without spin–orbit coupling, which is strong on Ir, and can change which is lowest.", "r²SCAN can give a metal moments that are too large, or that the real one lacks, and can choose the wrong order."], "values": {"band_gap_eV": 0.0, "gap_of_one_spin_eV": 3.43, "sizes_of_the_largest_moments_within_atomic_spheres_μB": {"Ir": 0.36, "Ag": 0.31, "F": 0.17}}, "structure": {"cell": {"a": 13.537, "b": 6.846, "c": 5.809, "beta": 110.06}, "sites": [["Ag", "2a", 0, 0, 0], ["Ag", "4f", 0.25, 0.25, 0.5], ["Ir", "2d", 0, 0.5, 0.5], ["Cl", "4i", 0.3941, 0, 0.7389], ["Cl", "8j", 0.1038, 0.2569, 0.7493], ["F", "4i", 0.1571, 0, 0.2878]], "relaxed_in": "r²SCAN", "starting_structure": "a calculated one from the Alexandria database"}, "ground_state": {"method": "r²SCAN", "program": "dft", "energy_above_hull_meV_per_atom": 57, "band_gap_eV": 0.0, "band_gap_with_spin_orbit_eV": 0.0, "magnetic_order": "ferromagnetic"}, "notes_on_the_results": {"notes": ["It is a half-metal in HSE06: the majority spin has a gap of 3.43 eV, with the Fermi level about 0.2 eV above the gap's lower edge.", "In r²SCAN it isn't a half-metal.", "The remaining notes are on the crystal's structure and ground state.", "Spin–orbit coupling takes the ground state's largest spin moment from 0.40 to 0.27 μB."]}, "run_times": {"this_property": ["HSE06 single point with band energies, 2 runs (12 atoms, 60 k-points, bands at 13 k-points, spin-polarised): 52 s to 1.8 min each on 16 vCPUs.", "PBEsol+U single point, 6 runs (12 atoms, 12 k-points, spin-polarised): 4 to 5 s each on 4 vCPUs (AMD EPYC), summing to 28 s.", "PBEsol+U search for the lowest filling of the orbitals (12 atoms, 12 k-points, spin-polarised, light settings): 29 s on 4 vCPUs (AMD EPYC).", "Together these used 46 vCPU-minutes."]}}